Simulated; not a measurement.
{"formula": "SrCaAl", "space_group": "Pnma", "property": "relaxed structure and formation energy", "method": {"name": "r²SCAN", "program": "dft", "known_error": "On alloys and other crystals with few anions or none in our tests, it missed measured formation enthalpies by 0.05 eV per atom and volumes by 1.5% on average. Its competing phases and elements may have used any of our builds. Put on one zero, their energies agreed within 0.13 meV per atom in nine of ten, but about one magnetic run in fifty ended in another state."}, "notes": ["A learned potential took the relaxation's first steps, and DFT finished it. No distortion of lower symmetry was looked for, except any that an order of spins or orbitals brings, so the crystal may be unstable against one.", "The hull is built from a list of measured and predicted phases of these elements, in the same method. Most of those were relaxed by a learned potential and then loosely by DFT, which in a few left the potential's cell as it was.", "The states at the Fermi level are averaged over about 0.1 eV.", "The formation energy is relative to fcc Sr (ferromagnetic in r²SCAN, unlike the real metal; the moments lower that metal by about 8 meV per Sr atom), fcc Ca and fcc Al.", "Our list of phases has no other structure of this formula, so none was compared."], "caution": "Some of these results are doubtful; see the notes after them.", "values": {"formation_energy_eV_per_atom": -0.146, "energy_above_hull_meV_per_atom": 48, "cohesive_energy_eV_per_atom": 2.64, "band_gap_eV": 0.0, "states_at_fermi_level_per_eV_per_atom": 0.73, "unenhanced_sommerfeld_coefficient_mJ_per_K2_per_mol_of_atoms": 1.73, "density_g_per_cm3": 2.45, "volume_Å3_per_atom": 34.96, "magnetic_order": "antiferromagnetic", "kind_of_order_is_decided_in_this_method": true, "net_moment_μB_per_formula_unit": 0.0, "dimensions_of_bonding": 3, "is_polar": false, "nearest_neighbours_Å": {"Ca–Al": 3.24, "Sr–Al": 3.53}, "neighbours": {"Sr": "5 Al (1 at 3.53, 2 at 3.54 and 2 at 3.71 Å), 6 Ca at 3.85 to 3.92 Å and 2 Sr at 4.21 Å", "Ca": "4 Al (1 at 3.24 and 3 at 3.27 Å), 2 Ca at 3.83 Å and 6 Sr at 3.85 to 3.92 Å [distorted cuboctahedron]", "Al": "4 Ca (1 at 3.24 and 3 at 3.27 Å) and 5 Sr (1 at 3.53, 2 at 3.54 and 2 at 3.71 Å)"}, "lowest_mixture_of_other_formulas": [{"formula": "Ca8Al3", "space_group": "P-1", "share_of_atoms": 0.458, "formation_energy_eV_per_atom": -0.185, "structure_is_from": "the Materials Project"}, {"formula": "Sr8Al7", "space_group": "P2_13", "share_of_atoms": 0.446, "formation_energy_eV_per_atom": -0.244, "structure_is_from": "the Materials Project"}, {"formula": "Sr", "share_of_atoms": 0.095}], "energy_above_that_mixture_meV_per_atom": 48}, "structure": {"cell": {"a": 8.024, "b": 5.243, "c": 9.971}, "sites": [["Sr", "4c", 0.0281, 0.25, 0.186], ["Ca", "4c", 0.154, 0.25, 0.5655], ["Al", "4c", 0.2553, 0.25, 0.8829]], "relaxed_in": "r²SCAN", "before_relaxation": {"source": "a calculated one from the Alexandria database", "space_group": "Pnma", "cell": {"a": 7.987, "b": 5.208, "c": 10.019}, "sites": [["Sr", "4c", 0.0297, 0.25, 0.1853], ["Ca", "4c", 0.1527, 0.25, 0.5641], ["Al", "4c", 0.2527, 0.25, 0.8798]]}}, "notes_on_the_results": {"notes": ["DFT often gives a metal weak moments that the real one lacks, so this one's may not be real."]}, "run_times": {"relaxation_and_ground_state": ["The learned potential PET-MAD, first guess at the structure, which DFT may not use (12 atoms): 11 s on 4 vCPUs (Intel Xeon).", "r²SCAN single point, 2 runs (12 atoms): 17 s (108 k-points, light settings) and 37 s (24 k-points, spin-polarised) on 4 vCPUs (Intel Xeon).", "r²SCAN single point, 19 runs (spin-polarised): from 5 s (12 atoms, 108 k-points, light settings) to 4.8 min (24 atoms, 54 k-points, light settings) on 16 vCPUs, summing to 14 min.", "r²SCAN relaxation, 5 runs (12 atoms, spin-polarised): from 21 s (96 k-points, 7 steps) to 85 s (224 k-points, 5 steps) on 16 vCPUs, summing to 4.2 min.", "r²SCAN single point with band energies (12 atoms, 224 k-points, bands at 135 k-points, spin-polarised): 31 s on 16 vCPUs (AMD EPYC).", "Together these used 5.0 vCPU-hours."]}}